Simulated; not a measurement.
{"formula": "FeCoB2", "space_group": "Pmc2_1", "property": "relaxed structure and formation energy", "method": {"name": "r²SCAN", "program": "our DFT code", "known_error": "On magnetic metals in our tests, it missed measured formation enthalpies by 0.08 eV per atom and volumes by 2% on average. Its competing phases and elements may have used one too. Put on one zero, their energies agreed within 0.13 meV per atom in nine of ten, but about one magnetic run in fifty ended in another state."}, "notes": ["A learned potential took the relaxation's first steps, and DFT finished it. No distortion of lower symmetry was looked for, except any that an order of spins or orbitals brings, so the crystal may be unstable against one.", "The hull is built from a list of measured and predicted phases of these elements, in the same method. Most of those were relaxed by a learned potential and then loosely by DFT, which in a few left the potential's cell as it was.", "In our tests the cohesive energies of 22 transition metals missed by 0.4 eV per atom on average, and a compound carries its elements' errors in proportion.", "The states at the Fermi level are averaged over about 0.1 eV.", "A label such as B1 counts that element's sites, in the structure's order.", "Our list of phases has no other structure of this formula, so none was compared.", "The relaxed crystal is itself among the listed phases, one from the Materials Project.", "r²SCAN puts the magnetic metals Cr, Fe and Co too low in energy beside many of their compounds, so one that has been made can seem unstable, most of all where that element is among its competing phases. In our tests, the formation energies of CoSb, Co₂P, Zr₂Co, HfCo₂, FeGe, FeSi and Cr₃Si lay about 0.1 to 0.2 eV per atom above measured ones, but those of Pt's alloys with Cr or Fe (CrPt₃, FePt, FePt₃ and Fe₃Pt) lay about as far below.", "r²SCAN can give a metal moments that are too large, or that the real one lacks, and can choose the wrong order."], "caution": "Some of these results are doubtful; see the notes after them.", "structure": {"cell": {"a": 2.974, "b": 3.954, "c": 5.296}, "sites": [["Fe", "2a", 0, 0.1219, 0], ["Co", "2b", 0.5, 0.3709, 0.3553], ["B", "2a", 0, 0.3803, 0.6423], ["B", "2b", 0.5, 0.1385, 0.7118]], "relaxed_in": "r²SCAN", "before_relaxation": {"source": "a calculated one from the Materials Project", "space_group": "Pmc2_1", "cell": {"a": 3.01, "b": 3.959, "c": 5.28}, "sites": [["Fe", "2a", 0, 0.1224, 0], ["Co", "2b", 0.5, 0.3717, 0.3557], ["B", "2a", 0, 0.3764, 0.6428], ["B", "2b", 0.5, 0.1346, 0.7122]]}}, "values": {"formation_energy_eV_per_atom": -0.235, "energy_above_hull_meV_per_atom": 41, "cohesive_energy_eV_per_atom": 5.68, "band_gap_eV": 0.0, "states_at_fermi_level_per_eV_per_atom": 0.32, "unenhanced_sommerfeld_coefficient_mJ_per_K2_per_mol_of_atoms": 0.75, "density_g_per_cm3": 7.27, "volume_Å3_per_atom": 7.79, "magnetic_order": "antiferromagnetic", "kind_of_order_is_decided_in_this_method": false, "net_moment_μB_per_formula_unit": 0.0, "dimensions_of_bonding": 3, "is_polar": true, "nearest_neighbours_Å": {"B–B": 1.81, "Co–B": 2.08, "Fe–B": 2.11}, "neighbours": {"Fe": "7 B at 2.11 to 2.15 Å, 6 Co (2 at 2.57, 2 at 2.59 and 2 at 2.61 Å) and 2 Fe at 2.82 Å", "Co": "7 B at 2.08 to 2.15 Å and 6 Fe (2 at 2.57, 2 at 2.59 and 2 at 2.61 Å)", "B1": "2 B at 1.81 Å (111° apart), 3 Fe (1 at 2.11, 1 at 2.12 and 1 at 2.15 Å) and 4 Co (2 at 2.11 and 2 at 2.13 Å)", "B2": "2 B at 1.81 Å (111° apart), 3 Co (1 at 2.08, 1 at 2.10 and 1 at 2.15 Å) and 4 Fe at 2.13 Å"}, "shortest_distances_of_other_pairs_Å": {"Co–Co": 2.84}, "lowest_mixture_of_other_formulas": [{"formula": "CoB", "space_group": "Pnma", "share_of_atoms": 0.5, "formation_energy_eV_per_atom": -0.287, "structure_is_from": "the Materials Project"}, {"formula": "FeB", "space_group": "Cmcm", "share_of_atoms": 0.5, "formation_energy_eV_per_atom": -0.265, "structure_is_from": "the Materials Project"}], "energy_above_that_mixture_meV_per_atom": 41}, "repeats": [{"of": "relaxation and ground state", "report": ["VASP relaxed FeCoB₂ again in r²SCAN, from our DFT code's structure but with its own starting spins, with VASP's own PAW files and energies of the elements. Our DFT code's values are in brackets.", "It has space group Pmc2_1, with a = 2.973 Å (2.974 Å), b = 3.951 Å (3.954 Å), c = 5.295 Å (5.296 Å), and no atom shifted by more than 0.002 Å within the cell.", "Formation energy: −0.236 eV per atom (−0.235).", "Volume: 7.78 Å³ per atom (7.79).", "Gap: 0.00 eV (0.00).", "Net moment: 0.00 μB per formula unit (0.00).", "Largest site moment: 1.76 μB (1.76).", "Magnetism: undecided, since the lowest states are too close to rank with confidence. One has a net moment of 1.2 μB per formula unit, and the results here are for another, which is antiferromagnetic, with no net moment. Spins are opposed in half of the Fe–Fe pairs at 2.82 Å and in none at 2.97 Å. The spins form (001) layers 2.6 Å apart, two up and two down. The moments within atomic spheres, whose radii are about 0.4 of each atom's shortest bond and so grow with it, are Fe ±1.76 and ±1.61; Co ±0.25; B1 ±0.04; B2 ±0.04 and 0.00 μB.", "This is the lowest state found from 19 collinear starts. On the structure relaxed from parallel spins, rougher runs with fewer k-points give the states these energies in meV per Fe, by the share of Fe–Fe pairs that are opposed: none at 2.83 Å and all at 3.93 Å, −1.1; parallel, 0; this order (half at 2.83 Å and none at 3.93 Å), +0.6; 1/4 at 2.83 Å and all at 3.93 Å, +5.3; all at 2.83 Å and all at 3.93 Å, +24. With each relaxed and with the full k-points, this state lies 3.5 meV per Fe below parallel spins. The order that is lowest in the list has no final run to set against this one, so the pattern of the opposed spins is in doubt. The list leaves out further states, from +16.1 up."], "run_times": {"this_calculation": ["The learned potential PET-OMat, finite-difference Hessian to precondition DFT's relaxation, 4 runs: from 10 s (8 atoms) to 14 s (16 atoms) on 4 vCPUs, summing to 51 s."]}}], "notes_on_the_results": {"notes": ["The formation energy is relative to ferromagnetic bcc Fe, ferromagnetic fcc Co (lower in r²SCAN than its usual form) and α-rhombohedral B.", "The magnetic order is undecided, since the lowest states are too close to rank with confidence."]}, "run_times": {"relaxation_and_ground_state": ["The learned potential PET-OMat, first guess at the structure, which DFT may not use (8 atoms): 8 s on 4 vCPUs (AMD EPYC).", "Our DFT code, r²SCAN single point, 12 runs: from 9 s (8 atoms, 144 k-points, spin-polarised) to 62 s (8 atoms, 768 k-points, spin-polarised, light settings) on 4 vCPUs, summing to 6.0 min.", "Our DFT code, r²SCAN single point, 16 runs (spin-polarised): from 7 s (8 atoms, 700 k-points, light settings) to 64 s (16 atoms, 780 k-points) on 16 vCPUs, summing to 4.7 min.", "Our DFT code, r²SCAN single point (16 atoms, 780 k-points, spin-polarised): 4 s on one H100 GPU.", "Our DFT code, r²SCAN relaxation (8 atoms, 630 k-points, spin-polarised, 7 steps): 28 s on 4 vCPUs (Intel Xeon 6975P-C).", "Our DFT code, r²SCAN relaxation, 2 runs (16 atoms, spin-polarised, 6 steps): 24 s (336 k-points) and 32 s (330 k-points) on 16 vCPUs (AMD EPYC).", "Our DFT code, r²SCAN relaxation (8 atoms, 630 k-points, spin-polarised, 8 steps): 5 s on one H100 GPU.", "Our DFT code, r²SCAN single point, 4 runs (8 atoms, spin-polarised, light settings): from 42 s (640 k-points) to 88 s (720 k-points) on 4 vCPUs, summing to 4.7 min.", "Our DFT code, r²SCAN single point with band energies (16 atoms, 780 k-points, bands at 466 k-points, spin-polarised): 88 s on 16 vCPUs (Intel Xeon).", "Together these used 2.6 vCPU-hours and 8 s of an H100."]}}